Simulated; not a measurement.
{"material": "amorphous SiO₂/largely crystalline HfO₂ with an oxide layer of 75% Tc and 25% Ge", "family": "dipole layers between amorphous silica and largely crystalline hafnia", "design": {"dopant": "Ge", "codopant": "Tc", "share": 75}, "added_cations_1e14_per_cm2": {"Ge": 1.81, "Tc": 5.44}, "method": "Learned potentials made this structure. NEP89 quenched the two films, and PET-MAD relaxed them, and then, with every mass set to 25 u, melted the middle of the stack at 5000 K, held it at 3200 K for 4.5 ps, cooled it to 1400 K in 9 ps and then to 100 K, and relaxed it. r²SCAN at 500 eV (PAW, Γ point, dipole correction) then relaxed it for up to 12 steps, towards 0.12 eV/Å. Atoms tagged 0 stayed where the potentials put them, and those tagged 2 moved as one body. The undoped stacks' and crystalline oxides' values were calculated beforehand in the DFT code, with the same PAW files. A threshold shift is the vacuum step of a blank, which is the same stack with a layer of HfO₂, less this stack's. In trials with Tc alone, no chain of bonds joined the silica to the hafnia in 8 of 11 cells. The shift of such a cell is that of two separate faces with the oxide between them, and not of a bonded gate stack.", "check_against_measurements": "This method missed its check: for six elements, differences between mean shifts were 0.32 V off, where 0.25 was allowed and predicting no change gives 0.44. That supports a large change's direction, and not its size. The other quantities are unchecked. No measured shift was compared for Ge. No measured shift was compared for Tc.", "limits": "There is no silicon channel, gate metal or fixed charge, and the layer was put at the interface by hand. The potentials have no explicit long-range electrostatics. PET-MAD's energies favour large dipoles more than r²SCAN's do, so it probably exaggerates differences between layers. The slab's free faces can set its gap. The melt's height is fixed by an assumed volume for each oxide, which the added thickness mostly repeats.", "note": "This is one small glass. Its step scatters from glass to glass by 0.6 to 1.2 V, depending on the layer, so only the mean of many is a prediction. A state's shares are as the DFT code divides it among the atoms, and another division would give other shares.", "zero_of_the_shifts": "The blank only adds HfO₂ to HfO₂, which should shift nothing, yet its vacuum step lies 0.26 ± 0.05 V from that of the stack with no layer, for an unknown cause. So the zero of these shifts is unsure by about that much, and those from the blank were mostly more negative than the measured ones.", "r2SCAN": {"vacuum_step_hafnia_less_silica_eV": -0.69, "slab_gap_eV": 1.408, "highest_filled_state_shares": {"O": 0.95, "Si": 0.0, "Hf": 0.05, "Tc": 0.0, "Ge": 0.0}, "lowest_empty_state_shares": {"O": 0.49, "Si": 0.0, "Hf": 0.02, "Tc": 0.48, "Ge": 0.01}, "threshold_shift_V": -1.133, "largest_force_left_eV_per_angstrom": 0.229, "dopants": {"Ge": {"effective_coordination_number": 4.3, "oxygen_bond_angstrom": 1.792, "share_of_its_oxygens_on_Si": 0.11, "share_of_its_oxygens_on_Hf": 0.67}, "Tc": {"effective_coordination_number": 3.92, "oxygen_bond_angstrom": 1.718, "share_of_its_oxygens_on_Si": 0.04, "share_of_its_oxygens_on_Hf": 0.4}}, "Si_O_Si_bridges": 47, "oxygens_on_one_Si": 2, "O_O_bonds": 0}, "structure_from_the_learned_potentials": {"cell_angstrom": [10.5, 10.5, 31.0], "elements": "O O Si O O O O O O Si Si Si Si O O Si O Si O O O Si Si O O Si O O Si O O O O Si O Si Si O O Si O O O O O O O O Si O O O Si O O O O Si Si Si Si O Si Si O O O O O Si O O Hf O O Hf O Hf Hf O O O Hf Hf O O Hf O Hf O Hf O O O Hf O Hf O O O O O Hf O O O O O O O O O O O O O O O O Hf O O Hf Hf O O O Hf O O Hf Hf O O O Hf O O Hf Hf O Hf Hf Hf Tc Tc O O O O Tc O Ge O O O O O O Ge O Tc O O Tc O O O O O O O O O O O Tc", "tags": "110010010100100011101110111010101001111001101001011001010110000100111010212121212121211122222212111112212222111211112111111211222211222212212122111111111111111111111111111111111", "positions_angstrom": [[10.375, 5.656, 13.79], [4.349, 8.589, 9.606], [0.344, 5.976, 5.951], [9.718, 9.804, 5.14], [4.272, 1.768, 9.806], [4.152, 6.838, 7.638], [7.251, 0.693, 5.024], [9.118, 4.548, 10.95], [0.529, 8.757, 7.258], [6.856, 9.791, 11.104], [0.458, 9.596, 8.63], [3.5, 6.407, 6.211], [5.14, 5.265, 11.554], [6.832, 5.11, 6.501], [0.654, 3.058, 7.682], [5.507, 4.121, 6.369], [6.93, 10.161, 9.523], [9.49, 8.604, 10.971], [7.862, 5.622, 8.895], [6.113, 8.684, 7.644], [1.93, 2.622, 9.856], [5.211, 3.067, 9.417], [8.127, 5.736, 10.503], [4.323, 5.068, 5.754], [0.401, 8.895, 11.755], [1.82, 9.434, 11.143], [4.562, 4.712, 12.998], [5.189, 3.599, 7.877], [0.685, 2.111, 8.963], [5.562, 2.706, 5.497], [6.732, 5.602, 11.339], [8.28, 10.356, 7.227], [6.32, 0.62, 11.806], [6.818, 10.139, 7.91], [4.544, 0.043, 5.107], [2.975, 1.831, 10.812], [4.573, 3.09, 13.208], [5.854, 8.635, 11.616], [9.64, 9.185, 9.461], [5.759, 1.071, 5.661], [3.595, 9.379, 7.258], [4.271, 6.58, 11.336], [6.677, 2.659, 10.053], [9.48, 6.137, 6.88], [3.443, 2.459, 12.227], [8.721, 3.647, 7.231], [3.735, 7.748, 5.249], [1.709, 9.125, 9.553], [0.486, 8.895, 5.624], [9.919, 2.253, 9.944], [8.958, 7.079, 10.874], [1.92, 6.02, 6.429], [4.563, 8.34, 8.062], [8.442, 2.198, 12.0], [1.916, 9.595, 5.179], [4.682, 4.277, 10.351], [0.292, 7.362, 5.054], [4.396, 8.142, 11.143], [6.895, 2.097, 11.586], [8.717, 0.44, 5.756], [3.476, 9.358, 5.629], [0.119, 4.393, 5.472], [10.071, 3.192, 6.466], [9.59, 3.062, 11.29], [9.642, 1.796, 5.754], [0.574, 0.648, 8.254], [3.088, 8.752, 11.865], [2.119, 0.522, 11.246], [2.434, 7.913, 15.774], [8.234, 5.179, 7.368], [8.321, 9.452, 11.678], [5.866, 0.78, 7.257], [6.621, 5.84, 24.45], [5.686, 0.434, 19.956], [4.872, 6.953, 24.159], [4.601, 4.241, 21.854], [6.62, 4.467, 25.922], [2.912, 7.055, 20.629], [1.374, 3.176, 25.55], [2.134, 4.187, 14.366], [3.123, 4.467, 25.921], [1.0, 5.891, 16.882], [8.372, 8.426, 25.546], [1.597, 9.798, 21.835], [1.375, 9.681, 23.963], [4.958, 3.198, 19.881], [6.425, 6.9, 20.607], [10.132, 3.111, 21.4], [3.121, 5.84, 24.447], [3.122, 9.717, 25.922], [10.122, 0.593, 24.446], [10.122, 4.469, 25.922], [3.122, 2.026, 25.976], [6.622, 7.276, 25.975], [8.965, 8.66, 18.531], [1.374, 4.431, 23.966], [8.516, 4.947, 18.292], [10.005, 5.481, 22.369], [6.441, 3.03, 21.958], [1.598, 5.579, 20.299], [3.08, 5.699, 22.378], [8.37, 4.431, 23.967], [8.372, 3.176, 25.549], [7.624, 5.481, 16.308], [10.122, 2.028, 25.974], [3.121, 7.276, 25.972], [4.872, 1.705, 24.159], [10.122, 7.279, 25.974], [1.143, 0.914, 19.914], [6.305, 5.044, 18.335], [3.64, 4.768, 17.796], [8.37, 9.681, 23.962], [2.913, 7.255, 18.423], [10.212, 0.019, 22.341], [3.254, 8.392, 22.192], [7.018, 8.134, 19.047], [8.372, 6.956, 24.158], [8.049, 5.615, 20.187], [6.67, 5.619, 22.313], [9.701, 2.104, 19.708], [1.478, 8.48, 20.449], [6.564, 0.419, 22.326], [8.372, 9.689, 21.867], [6.622, 0.59, 24.449], [1.472, 0.594, 17.07], [3.254, 0.408, 22.2], [10.121, 9.719, 25.915], [1.373, 8.426, 25.546], [4.872, 9.678, 23.965], [1.374, 1.708, 24.159], [5.551, 9.473, 18.405], [1.296, 4.409, 21.792], [4.873, 4.429, 23.964], [6.623, 2.026, 25.975], [6.623, 9.717, 25.921], [4.873, 8.424, 25.548], [4.772, 8.364, 20.097], [8.372, 1.707, 24.158], [3.122, 0.59, 24.45], [4.856, 9.609, 21.81], [1.372, 6.956, 24.157], [8.346, 4.39, 21.793], [10.121, 5.841, 24.45], [4.873, 3.175, 25.548], [4.982, 3.928, 18.309], [6.985, 7.045, 15.782], [4.444, 2.327, 14.653], [9.497, 0.52, 18.214], [10.02, 3.706, 18.62], [9.197, 8.632, 20.446], [8.433, 0.943, 16.714], [6.666, 8.397, 21.917], [6.757, 1.662, 20.835], [4.774, 0.138, 16.8], [8.27, 8.148, 15.705], [10.163, 3.318, 15.169], [2.948, 3.238, 21.7], [9.56, 0.594, 15.546], [8.312, 0.758, 20.608], [5.359, 1.443, 15.857], [6.991, 1.053, 15.418], [0.506, 4.108, 13.951], [0.337, 3.184, 12.345], [7.427, 10.035, 17.551], [2.282, 0.799, 18.515], [3.358, 9.98, 18.789], [0.451, 8.571, 17.652], [5.555, 2.778, 17.092], [4.732, 5.778, 20.452], [8.285, 2.606, 17.094], [6.097, 2.903, 12.702], [5.75, 7.772, 16.804], [7.816, 2.99, 19.891], [3.127, 2.255, 18.36], [9.148, 6.745, 18.09], [6.348, 6.846, 14.246], [1.687, 7.396, 17.185]]}, "structure_after_r2SCAN": {"cell_angstrom": [10.5, 10.5, 31.0], "elements": "O O Si O O O O O O Si Si Si Si O O Si O Si O O O Si Si O O Si O O Si O O O O Si O Si Si O O Si O O O O O O O O Si O O O Si O O O O Si Si Si Si O Si Si O O O O O Si O O Hf O O Hf O Hf Hf O O O Hf Hf O O Hf O Hf O Hf O O O Hf O Hf O O O O O Hf O O O O O O O O O O O O O O O O Hf O O Hf Hf O O O Hf O O Hf Hf O O O Hf O O Hf Hf O Hf Hf Hf Tc Tc O O O O Tc O Ge O O O O O O Ge O Tc O O Tc O O O O O O O O O O O Tc", "tags": "110010010100100011101110111010101001111001101001011001010110000100111010212121212121211122222212111112212222111211112111111211222211222212212122111111111111111111111111111111111", "positions_angstrom": [[10.3, 6.048, 13.228], [4.334, 8.756, 9.566], [0.344, 5.976, 5.951], [9.718, 9.804, 5.14], [4.282, 1.806, 9.844], [4.152, 6.838, 7.638], [7.251, 0.693, 5.024], [9.152, 4.589, 10.82], [0.529, 8.757, 7.258], [6.873, 9.856, 11.102], [0.458, 9.596, 8.63], [3.5, 6.407, 6.211], [5.169, 5.397, 11.399], [6.832, 5.11, 6.501], [0.654, 3.058, 7.682], [5.507, 4.121, 6.369], [6.942, 10.205, 9.518], [9.498, 8.652, 10.976], [7.844, 5.682, 8.858], [6.113, 8.684, 7.644], [1.925, 2.639, 9.816], [5.22, 3.087, 9.416], [8.161, 5.795, 10.449], [4.323, 5.068, 5.754], [0.401, 8.959, 11.765], [1.825, 9.488, 11.159], [4.617, 4.952, 12.866], [5.189, 3.599, 7.877], [0.665, 2.109, 8.966], [5.562, 2.706, 5.497], [6.77, 5.679, 11.283], [8.28, 10.356, 7.227], [6.357, 0.676, 11.828], [6.818, 10.139, 7.91], [4.544, 0.043, 5.107], [2.96, 1.902, 10.811], [4.452, 3.36, 13.13], [5.852, 8.702, 11.574], [9.638, 9.214, 9.46], [5.759, 1.071, 5.661], [3.595, 9.379, 7.258], [4.299, 6.675, 11.06], [6.674, 2.713, 10.087], [9.48, 6.137, 6.88], [3.333, 2.685, 12.17], [8.721, 3.647, 7.231], [3.735, 7.748, 5.249], [1.704, 9.16, 9.572], [0.486, 8.895, 5.624], [9.938, 2.223, 10.014], [8.98, 7.129, 10.838], [1.92, 6.02, 6.429], [4.563, 8.34, 8.062], [8.383, 2.374, 12.065], [1.916, 9.595, 5.179], [4.693, 4.336, 10.286], [0.292, 7.362, 5.054], [4.4, 8.244, 11.076], [6.846, 2.182, 11.638], [8.717, 0.44, 5.756], [3.476, 9.358, 5.629], [0.119, 4.393, 5.472], [10.071, 3.192, 6.466], [9.571, 3.126, 11.297], [9.642, 1.796, 5.754], [0.574, 0.648, 8.254], [3.093, 8.773, 11.851], [2.17, 0.567, 11.28], [2.255, 9.508, 15.934], [8.234, 5.179, 7.368], [8.331, 9.498, 11.681], [5.866, 0.78, 7.257], [6.463, 7.107, 24.566], [5.511, 1.622, 20.073], [4.714, 8.22, 24.275], [4.437, 5.49, 21.946], [6.462, 5.734, 26.038], [2.736, 8.314, 20.728], [1.216, 4.443, 25.666], [2.173, 4.875, 13.951], [2.965, 5.734, 26.037], [0.961, 7.264, 16.708], [8.214, 9.694, 25.662], [1.449, 11.005, 21.987], [1.217, 10.949, 24.08], [4.592, 4.441, 19.877], [6.243, 8.141, 20.732], [9.855, 4.486, 21.372], [2.963, 7.107, 24.564], [2.964, 10.984, 26.038], [9.964, 1.86, 24.562], [9.964, 5.737, 26.039], [2.964, 3.293, 26.093], [6.464, 8.543, 26.091], [8.706, 9.652, 18.552], [1.216, 5.698, 24.082], [8.152, 6.032, 18.331], [9.865, 6.818, 22.474], [6.324, 4.34, 21.853], [1.466, 6.799, 20.375], [2.896, 6.958, 22.48], [8.212, 5.698, 24.083], [8.214, 4.443, 25.666], [7.367, 6.732, 16.364], [9.964, 3.295, 26.09], [2.963, 8.543, 26.089], [4.714, 2.972, 24.276], [9.964, 8.546, 26.09], [0.862, 2.268, 19.897], [5.922, 6.134, 18.256], [3.303, 5.922, 17.822], [8.212, 10.948, 24.078], [2.748, 8.546, 18.496], [10.058, 1.23, 22.438], [3.096, 9.645, 22.301], [6.731, 9.098, 18.968], [8.214, 8.223, 24.275], [7.718, 6.678, 20.241], [6.531, 6.921, 22.455], [9.464, 3.363, 19.714], [1.25, 9.68, 20.606], [6.394, 1.715, 22.423], [8.196, 10.963, 21.968], [6.464, 1.858, 24.566], [1.326, 1.574, 17.153], [3.071, 1.67, 22.316], [9.963, 10.986, 26.032], [1.215, 9.694, 25.662], [4.714, 10.945, 24.081], [1.216, 2.975, 24.275], [5.389, 10.646, 18.57], [1.146, 5.676, 21.886], [4.715, 5.696, 24.08], [6.465, 3.293, 26.092], [6.465, 10.984, 26.037], [4.715, 9.691, 25.664], [4.609, 9.585, 20.236], [8.214, 2.974, 24.274], [2.964, 1.858, 24.566], [4.702, 10.892, 21.929], [1.214, 8.223, 24.274], [8.237, 5.751, 21.968], [9.963, 7.109, 24.566], [4.715, 4.442, 25.664], [4.625, 5.014, 18.254], [6.899, 8.348, 15.848], [4.121, 2.891, 14.648], [9.307, 1.941, 18.129], [9.708, 4.88, 18.523], [8.826, 9.842, 20.485], [8.212, 2.118, 16.702], [6.483, 9.687, 22.009], [6.598, 2.914, 20.797], [4.418, 1.146, 17.054], [8.214, 9.391, 16.222], [10.345, 4.116, 15.152], [2.778, 4.493, 21.824], [9.235, 1.602, 15.496], [8.196, 2.078, 20.777], [5.039, 2.334, 16.005], [6.662, 1.921, 15.575], [0.531, 4.615, 13.709], [0.291, 3.327, 12.376], [7.219, 11.272, 17.829], [2.053, 2.009, 18.586], [3.104, 11.296, 19.165], [0.214, 9.751, 17.831], [5.192, 3.838, 17.02], [4.581, 7.017, 20.586], [8.065, 3.81, 16.731], [5.953, 2.931, 12.722], [5.505, 8.986, 16.649], [7.459, 3.974, 19.51], [2.866, 3.465, 18.27], [8.993, 7.759, 18.245], [6.634, 8.324, 14.199], [1.54, 8.742, 17.239]]}, "run_times": ["melt and quench of 2 cells with the learned potential PET-MAD, 64 runs (177 atoms): 2,318 to 9,558 s each on 4 vCPUs (AMD EPYC, Intel Xeon).", "r²SCAN relaxation, 124 runs (177 atoms): 171 to 2,116 s each on 16 vCPUs (AMD EPYC, Intel Xeon).", "HSE06 single point, 3 runs (177 atoms): 938 to 993 s each on 16 vCPUs (AMD EPYC)."]}